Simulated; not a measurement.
{"formula": "YPtAg2", "space_group": "I4/mmm", "property": "orbital make-up of the electronic states", "method": {"name": "r²SCAN, with Löwdin's projections of the states", "program": "our DFT code", "known_error": "In our tests on 61 crystals, our DFT code and VASP agreed within 0.05 eV on a centre and 1 point on a share nine times in ten, but another choice of orbitals often changes a share by 10 to 60% of itself, and typically moves a centre by 0.1 eV, or by 0.3 for an early metal's d and 0.7 for a metal's p."}, "notes": ["Our DFT code projects the states on free atoms' orbitals, made orthogonal by Löwdin's method, and our own script averages over energy, so counts and shares are approximate.", "A shell's centre is the mean energy of the middle 80% of its filled states, over all its element's atoms, and its marks are the means around their 10% and 90% points. Its count includes its share of the bonds, so a formally empty shell has one too.", "Energies are from the Fermi level, and states are counted down to −12 eV, or −17 for Y 4d. A shell may have gaps between its marks, so its centre is a mean and needn't be a level. Weight in a distant band can pull a mark far out, and the centre too.", "Densities of states are of both spins, and are converged to about 5%, except beside narrow peaks and in dips. Those at the Fermi level are averaged over about 0.1 eV, so beside a steep edge they take in its tail.", "The d shell of Y is wide enough to take in part of the neighbours' states, so its weight in the filled states and at the Fermi level can be too high.", "These states are calculated without spin–orbit coupling, which would split Pt 5d."], "caution": "Some of these results are doubtful; see the notes after them.", "structure": {"cell": {"a": 4.05, "c": 9.191}, "sites": [["Y", "2a", 0, 0, 0], ["Pt", "2b", 0, 0, 0.5], ["Ag", "4d", 0, 0.5, 0.25]], "relaxed_in": "r²SCAN", "starting_structure": "a calculated one from the Alexandria database"}, "values": {"filled_shells": {"Y 4d": {"electrons_per_atom": 2.2, "centre_eV": -3.21, "lower_mark_eV": -6.0, "upper_mark_eV": -0.6}, "Pt 5d": {"electrons_per_atom": 9.1, "centre_eV": -3.32, "lower_mark_eV": -5.1, "upper_mark_eV": -2.3}, "Ag 4d": {"electrons_per_atom": 9.8, "centre_eV": -5.28, "lower_mark_eV": -6.2, "upper_mark_eV": -3.8}}, "states_at_the_fermi_level_per_eV_per_atom": 0.3, "mean_states_per_eV_per_atom_in_ranges_from_the_fermi_level": {"−1.5 to 0 eV": 0.27, "−0.3 to 0 eV": 0.29, "0 to 0.3 eV": 0.31, "0 to 1.5 eV": 0.39}, "shares_at_the_fermi_level_percent": {"Y 4d": 32, "Pt 5d": 9, "Ag 4d": 7, "the rest": 52}, "states_at_the_fermi_level_per_eV_per_atom_of_its_element": {"Y 4d": 0.38, "Pt 5d": 0.1, "Ag 4d": 0.042}}, "ground_state": {"method": "r²SCAN", "program": "our DFT code", "energy_above_hull_meV_per_atom": 85, "magnetic_order": "none"}, "notes_on_the_results": {"notes": ["Within 1.5 eV of the Fermi level the density of states, per eV and atom and averaged over about 0.1 eV, is highest (0.56) at +1.30 eV. Within 1.5 eV of the Fermi level it is lowest (0.24) at −0.40 eV.", "The rest of the states lies in shells that aren't named, such as most elements' outer s, or in no orbital, as between the atoms. At the Fermi level it is so large that the named shells are a poor description. Most metals' empty p shells aren't projected on, so their neighbours' counts and shares take in part of that weight."]}, "run_times": {"this_property": ["Our DFT code, r²SCAN single point with density of states (4 atoms, 10×10×10 k-mesh, 18×18×18 k-mesh for the density of states): 36 s on 4 vCPUs (AMD EPYC)."]}}